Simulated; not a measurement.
{"formula": "BaTiO3", "space_group": "P4mm", "property": "a dopant's or impurity's charge states, levels and formation energy", "of": {"defect": "P on O's site", "site": ["O", "1b", 0.5, 0.5, 0.0394]}, "series": ["Guests on O's site in BaTiO3 (P4mm)", "P on O's site in different crystals"], "results": {"r²SCAN": {"method": {"name": "r²SCAN supercell at one k-point, searched from several starting structures in PBEsol, corrected for its size, and set against HSE06's band edges", "program": "VASP 6.6.1 for the supercells and the alignment of the band edges, and our DFT code for the host's permittivities, gap in HSE06 and competing phases, with our own scripts for the search, the relaxations and the size correction", "known_error": "As it's run here, 23 levels of single acceptors were 0.20 eV from measured ones on average, or 48% of their mean depth, and mostly too deep. It gave no value for 1 more, which may be the harder ones. The tests of the method as it's run here weren't blind: the calculation, and our rules for which values count, were refined after results on those cases had been seen, though nothing was fitted to them. With earlier builds and no larger supercell, a blind test missed our pass mark on 15 acceptors, whose depths were 0.20 eV from measured ones on average (75% of the mean depth), and mostly too large. Formation energies were checked only for 8 interstitial 3d metals in Si, and were 0.43 eV (16%) from measured ones on average, and mostly too low.", "formation_energies": "They are VASP's, and aren't shifted to our DFT code's, since no repeat in that code gave one. Only one of the host's elements is set by our DFT code's formation energy of the host. VASP's PAW files here are lighter, and on 247 binary compounds such files' formation energies differed from our DFT code's by 2% on average, but by up to 0.6 eV an ion in oxides."}, "values": {"stable_charges": null, "transition_levels": null, "formation_energy_with_fermi_level_at_valence_band_top_eV": null, "formation_energy_with_fermi_level_in_mid_gap_eV": null}}, "HSE06": {"method": {"name": "HSE06 supercell at one k-point, with the atoms relaxed from where r²SCAN left them after a search in PBEsol, and corrected for its size", "program": "Our DFT code, after the semilocal runs in VASP 6.6.1, with our own scripts for the search, the relaxations and the size correction", "known_error": "As it's run here, 22 levels of single acceptors were 0.12 eV from measured ones on average, or 29% of their mean depth. It gave no value for 2 more, which may be the harder ones. The tests of the method as it's run here weren't blind: the calculation, and our rules for which values count, were refined after results on those cases had been seen, though nothing was fitted to them."}, "values": {"stable_charges": null, "transition_levels": null}}, "DD-RSH-CAM": {"method": {"name": "DD-RSH-CAM supercell at one k-point, with the atoms relaxed from where r²SCAN left them after a search in PBEsol, and corrected for its size", "program": "Our DFT code, after the semilocal runs in VASP 6.6.1, with our own scripts for the search, the relaxations and the size correction", "known_error": "As it's run here, 20 levels of single acceptors were 0.53 eV from measured ones on average, or 122% of their mean depth, and mostly too deep. We count that as a miss. It gave no value for 4 more, which may be the harder ones. The tests of the method as it's run here weren't blind: the calculation, and our rules for which values count, were refined after results on those cases had been seen, though nothing was fitted to them."}, "values": {"stable_charges": null, "transition_levels": null}}}, "explaining_quantities": {"about": "These are for the first supercell, and the charges that came out stable, except those whose energy is only an estimate. Each functional relaxes from the last one's structure, and stops once it's predicted to gain under 8 meV more (16 in r²SCAN, after its first step), so distances may be a few hundredths of an Å off its own minimum, or still the last one's. One k-point can split bonds that should be equal, by as much as 6% for a soft centre in a narrow gap, and so a splitting of that size doesn't show a real distortion. A guest's move off its site may be false too. Orbitals are Kohn–Sham ones at the supercell's one k-point, which misses the band edges, and count from that functional's own valence-band top with no correction for the cell's charge, so they aren't transition levels. The nearest atoms needn't all be bonded.", "host_band_edges_on_r²SCAN's_structure_with_the_mean_potentials_aligned": {"r²SCAN": {"valence_band_top_eV": 0.0, "conduction_band_bottom_eV": 2.18}, "HSE06": {"conduction_band_bottom_eV": 2.58}}, "r²SCAN": {"moments_and_shares": "within VASP's atomic spheres", "nearest_atoms_of_the_replaced_atom_Å": {"Ti": [1.85, 2.26]}, "by_charge": {"+7": {"is_settled": false, "nearest_atoms_Å": {"O": [1.53, 1.54, 1.55, 1.56]}, "guest_off_its_site_Å": 1.5, "largest_move_of_a_host_atom_Å": 2.62, "the_cell's_moment_μB": 0, "highest_filled_orbital": {"eV": -0.39, "percent_on_the_guest": 0}, "lowest_empty_orbital": {"eV": 2.53, "percent_on_the_guest": 0}}, "+5": {"is_settled": false, "nearest_atoms_Å": {"O": [1.54, 1.55, 1.55]}, "guest_off_its_site_Å": 1.54, "largest_move_of_a_host_atom_Å": 2.52, "the_cell's_moment_μB": 0, "highest_filled_orbital": {"eV": -0.14, "percent_on_the_guest": 11}, "lowest_empty_orbital": {"eV": 2.57, "percent_on_the_guest": 0}}, "+3": {"is_settled": false, "nearest_atoms_Å": {"O": [1.63, 1.65]}, "guest_off_its_site_Å": 1.16, "largest_move_of_a_host_atom_Å": 0.85, "the_cell's_moment_μB": 0, "highest_filled_orbital": {"eV": 0.91, "percent_on_the_guest": 25}, "lowest_empty_orbital": {"eV": 2.56, "percent_on_the_guest": 0}}, "-1": {"is_settled": false, "nearest_atoms_Å": {"Ti": [2.19, 2.29]}, "guest_off_its_site_Å": 0.07, "largest_move_of_a_host_atom_Å": 0.28, "the_cell's_moment_μB": 0, "highest_filled_orbital": {"eV": 1.12, "percent_on_the_guest": 36}, "lowest_empty_orbital": {"eV": 2.56, "percent_on_the_guest": 0}}}}, "HSE06": {"moments_and_shares": "Hirshfeld's and Voronoi's, in our DFT code", "nearest_atoms_of_the_replaced_atom_Å": {"Ti": [1.8]}, "by_charge": {"+7": {"is_settled": false, "nearest_atoms_Å": {"O": [1.53, 1.54, 1.55, 1.56]}, "guest_off_its_site_Å": 1.46, "largest_move_of_a_host_atom_Å": 2.56, "the_cell's_moment_μB": 0, "highest_filled_orbital": {"eV": -0.51, "percent_on_the_guest": 0}, "lowest_empty_orbital": {"eV": 3.84, "percent_on_the_guest": 0}}, "+5": {"is_settled": false, "nearest_atoms_Å": {"O": [1.54, 1.55, 1.55]}, "guest_off_its_site_Å": 1.53, "largest_move_of_a_host_atom_Å": 2.49, "the_cell's_moment_μB": 0, "highest_filled_orbital": {"eV": -0.1, "percent_on_the_guest": 20}, "lowest_empty_orbital": {"eV": 3.88, "percent_on_the_guest": 0}}, "+3": {"is_settled": false, "nearest_atoms_Å": {"O": [1.62, 1.64]}, "guest_off_its_site_Å": 1.18, "largest_move_of_a_host_atom_Å": 0.87, "the_cell's_moment_μB": 0, "highest_filled_orbital": {"eV": 1.17, "percent_on_the_guest": 34}, "lowest_empty_orbital": {"eV": 3.94, "percent_on_the_guest": 1}}, "-1": {"is_settled": false, "nearest_atoms_Å": {"Ti": [2.18, 2.33]}, "guest_off_its_site_Å": 0.11, "largest_move_of_a_host_atom_Å": 0.27, "the_cell's_moment_μB": 0, "highest_filled_orbital": {"eV": 1.51, "percent_on_the_guest": 50}, "lowest_empty_orbital": {"eV": 3.89, "percent_on_the_guest": 1}}}}}, "structure": {"host": {"relaxed_in": "r²SCAN", "relaxed_by": "our DFT code", "cell": {"a": 3.972, "c": 4.113}, "sites": [["Ba", "1a", 0, 0, 0], ["Ti", "1b", 0.5, 0.5, 0.4818], ["O", "1b", 0.5, 0.5, 0.0394], ["O", "2c", 0.5, 0, 0.5223]], "starting_structure": "a measured one from the Crystallography Open Database"}, "defect_in_r²SCAN": {"supercell_vectors_Å": [[-3.972, -7.944, -4.113], [3.972, -7.944, 4.113], [-7.944, 3.972, 4.113]], "the_16_nearest_atoms_from_the_guest_by_charge_Å": {"+7, not settled": [["O", -1.4, -0.35, 0.51], ["O", 0.27, 1.46, 0.42], ["O", 0.01, -0.18, -1.54], ["O", 1.25, -0.79, 0.49], ["O", -0.57, -2.77, 0.48], ["Ti", 0.68, -2.43, 1.56], ["O", 0.36, -0.96, 2.88], ["Ba", -1.83, 1.94, -1.56], ["Ba", 2.28, 1.6, -1.54], ["Ba", -1.73, -2.38, -1.65], ["Ba", -1.66, 1.51, 2.52], ["Ba", 2.16, 1.33, 2.43], ["Ti", 0.48, -0.42, -3.61], ["Ba", 2.31, -2.4, -1.58], ["Ti", 0.4, 3.63, 0.5], ["Ti", -3.75, -0.28, 0.39]], "+5, not settled": [["O", -1.43, -0.36, 0.44], ["O", 0.38, 1.44, 0.44], ["O", 0.21, -0.28, -1.51], ["Ti", 1.25, -1.2, 1.36], ["O", 0.59, -2.68, 0.64], ["Ba", -1.6, 1.73, -1.58], ["O", 2.77, -0.53, 0.76], ["O", 0.6, -0.59, 2.9], ["Ba", -1.42, -2.57, -1.41], ["Ba", 2.59, 1.45, -1.42], ["Ba", -1.39, 1.44, 2.68], ["Ti", -3.52, -0.43, 0.47], ["Ti", 0.66, 3.52, 0.6], ["O", -3.36, -0.49, -1.44], ["O", 0.65, 3.44, -1.25], ["Ti", 0.78, -0.5, -3.61]], "+3, not settled": [["O", -1.21, -0.55, 0.94], ["O", 0.56, 1.17, 1.01], ["Ti", 0.98, -0.99, 1.66], ["Ba", -1.72, 1.68, -1.14], ["O", 0.64, -2.7, 1.25], ["O", 2.7, -0.69, 1.29], ["Ba", 2.6, 1.42, -0.95], ["Ba", -1.49, -2.61, -1.0], ["Ti", 0.5, -0.58, -3.18], ["O", -1.42, -0.56, -2.92], ["O", 0.56, 1.4, -2.95], ["O", 0.56, 3.33, -0.8], ["O", 0.56, -0.6, 3.43], ["O", -3.4, -0.56, -0.85], ["Ti", 0.53, 3.43, 1.04], ["Ti", -3.52, -0.59, 0.99]], "-1, not settled": [["Ti", -0.01, 0.0, 2.19], ["Ti", -0.04, 0.0, -2.29], ["Ba", 2.06, 2.06, -0.05], ["Ba", 2.07, -2.05, -0.06], ["Ba", -2.07, 2.06, -0.06], ["Ba", -2.07, -2.06, -0.06], ["O", 0.0, 2.01, -2.18], ["O", 0.01, -2.01, -2.2], ["O", 2.03, 0.0, -2.18], ["O", 0.02, -2.02, 2.2], ["O", 2.02, 0.01, 2.19], ["O", -2.0, 0.0, -2.22], ["O", -2.02, 0.01, 2.2], ["O", 0.01, 2.03, 2.21], ["O", 0.02, -3.91, 0.06], ["O", -3.92, 0.01, 0.06]]}}}, "notes": {"on all the methods": ["By its imaginary polar vibration the perfect crystal would distort at 0 K, and these numbers are for the undistorted form.", "Charges from +7 to −1 were calculated, in a supercell of 60 atoms whose images lie 9.8 Å apart. There, at one mean-value k-point, away from Γ, VASP relaxed 88 defect structures with PBEsol, and then, with r²SCAN, the best at each charge that the defect held. A relaxation stops, often at its first step in the second functional, once it is predicted to gain under 4 meV more in the first or 8 meV in the second (16 after its first step), and that gain is counted. One that runs out of steps may have up to 50 meV left. The size correction (after Kumagai and Oba) uses a static permittivity taken as 21 to over 200 by axis. In our DFT code's perturbation theory with r²SCAN a polar vibration is imaginary, at 130i cm⁻¹, so the crystal has no static permittivity of its own, and that vibration is taken as real and very soft. Each of two sites of O had its own search through the charges. The numbers here are for the site O1, on which the defect costs least in PBEsol at a charge of −1.", "An element's sites are numbered in the order in which the structure lists them.", "Every value leaves out spin–orbit coupling, which in r²SCAN hardly changes the host's gap.", "The host was relaxed with its symmetry kept. On a coarser k-mesh that both codes took, VASP's gap with the supercell's PAW files differs from our DFT code's in HSE06 by −0.095 eV (−2.9%), and in DD-RSH-CAM by −0.104 eV (−2.4%). The conduction-band bottom is set by our DFT code's gap, so depths below it from VASP's cells would change by as much against VASP's own.", "DD-RSH-CAM's share of exact exchange comes from the electronic permittivity in r²SCAN, and wasn't made self-consistent. Fitted to the screening in the random-phase approximation on r²SCAN's bands, its inverse range is 1.45 Å⁻¹.", "The search can miss a lower structure. In the quickest 59 settled defects of a random sample, twelve further random starting structures at each charge that they held lowered the least energy at some Fermi level by over 0.1 eV in 8, in r²SCAN's first supercell, and by up to 1.3 eV (26% of that gap). This record's search had no such random structures.", "To scale any error here, 0.1 eV is 3% of this crystal's gap in HSE06. The tests and other runs of ours that the methods' notes cite mostly used earlier builds of the programs."], "on r²SCAN": ["The band edges are HSE06's, by our DFT code, 3.3 eV apart, with the top placed by VASP. Aligned by the mean electrostatic potential, HSE06's valence-band top lies 0.73 eV below r²SCAN's, and its conduction-band bottom 0.40 eV above r²SCAN's, whose gap is 2.18 eV with the supercell's settings. Unless it is said below, a deep level stays put while those edges move, so its depth changes by that edge's shift.", "The defect's levels aren't settled, since the perfect crystal itself may gain by the distortion that the defect sets off.", "What follows is what came out all the same, and none of it is settled. As the Fermi level rises through the gap, the defect's charge goes from +7 to +5, then +3, then −1. (+7/+5) lies 1.74 eV above the valence-band top and 1.56 eV below the conduction-band bottom. It takes more than one electron at once (negative U), and there the charge +6 lies 1.30 eV higher. (+5/+3) lies 2.31 eV above the valence-band top and 1.00 eV below the conduction-band bottom. It takes more than one electron at once (negative U), and there the charge +4 lies 0.72 eV higher. (+3/−1) lies 2.44 eV above the valence-band top and 0.87 eV below the conduction-band bottom. It takes more than one electron at once (negative U), and there the charge +2 lies 0.46 eV higher, +1 lies 0.29 eV higher and 0 lies 0.19 eV higher.", "At a charge of −1, it has 2 Ti at 2.19 to 2.29 Å and 4 Ba at 2.92 Å, where O had 2 Ti at 1.82 to 2.29 Å and 4 Ba at 2.81 Å. At a charge of +3, it has 2 O at 1.64 Å, where O had 1 Ti at 1.82 Å (of which 1 Ti is now 2.17 Å away), and lies 1.2 Å off the site, and one Ti atom has moved 0.8 Å away from the defect's site. At a charge of +5, it has 3 O at 1.55 Å, where O had 1 Ti at 1.82 Å (of which 1 Ti is now 2.20 Å away), and lies 1.5 Å off the site, and one O atom has moved 2.5 Å towards the defect's site. At a charge of +7, it has 4 O at 1.53 to 1.56 Å, where O had 1 Ti at 1.82 Å (of which 1 Ti is now 2.97 Å away), and lies 1.5 Å off the site, and one O atom has moved 2.6 Å towards the defect's site.", "At a charge of +1 it can rearrange, but the best such structure that was found misses being stable by 0.29 eV where it comes nearest: it has 1 O at 1.73 Å, where O had 1 Ti at 1.82 Å (of which 1 Ti is now 2.25 Å away), and one O atom has moved 0.9 Å towards the defect's site.", "Formation energy, not settled: 0.27 eV with the Fermi level in mid-gap (−11.31 eV at the valence-band top and 3.25 eV at the conduction-band bottom), under the conditions of growth that favour the defect most, with chemical potentials, counted from the elements at 0 K, of −0.37 eV for P and −4.17 eV for O, in equilibrium with solid BaP₂ from the Materials Project and solid TiP from the Materials Project. Where the energy is below zero, the defect would form until it had moved the Fermi level.", "At a charge of −1 the defect can capture a hole from the valence-band top, which frees 2.25 eV. Its luminescence isn't settled, since its levels aren't, so these numbers are only for information. The atoms then move, by 1.5 amu^½ Å in mass-weighted distance, and give 0.77 eV to phonons, so the emission peaks at 1.49 eV. Of that relaxation, 0.34 eV is the correction for the cell's size, mostly for the ions' polarisation beyond it. The motion and its forces are only those within the cell. By the forces that set off that motion, the phonons' mean energy is 62 meV, and so the Huang–Rhys factor is 12. That makes the band 0.51 eV wide at half its height in the cold, and 0.56 eV at 300 K. The two states' parabolas cross 0.72 eV up, which is the classical barrier to capture without light. Any error in HSE06's gap passes into these energies. This capture is at the level (0/−1), 2.25 eV above the valence-band top and 1.05 eV below the conduction-band bottom. That isn't among the levels above, since the state at a charge of 0 misses being stable by 0.19 eV where it comes nearest. In that state, with one unpaired electron and 49% of the atoms' spin on one P, it has 2 Ti at 2.29 to 2.35 Å and 4 Ba at 2.91 to 2.96 Å, where O had 2 Ti at 1.82 to 2.29 Å and 4 Ba at 2.81 Å.", "At a charge of +7 the correction for the cell's size is 1.7 eV. It takes the charge as a point, and hasn't been tested here at so high a charge, so what rests on that state is less sure than usual.", "The levels on the other site are only for information, and are from r²SCAN's energies, counted from HSE06's valence-band top. On O2 it costs 0.83 eV less in mid-gap, and has (+7/+5) unsettled at 2.06 eV; (+5/+3) at 2.44 eV; (+3/−1) at 2.50 eV. So a lower state on another site may have been missed.", "The chemical potentials rest on energies at 0 K in r²SCAN, by our DFT code, of the elements, the host and any competing phases, each relaxed within its symmetry and searched for lower magnetic states in small cells. Those phases were picked from lists of known and predicted crystals by earlier calculations and learned potentials' estimates, so one may have been missed. Unmeasured cells that seem to be only the host with a little of the guest weren't counted.", "The formation energy depends only on the difference between the two chemical potentials, and other pairs may give the same.", "Only the nearest neighbours are listed, so longer bonds may be left out."], "on HSE06": ["The defect's levels aren't settled, since the perfect crystal itself may gain by the distortion that the defect sets off. What follows is what came out all the same, and none of it is settled.", "Our DFT code then relaxed the perfect cell and nine of the defect's structures in HSE06, on the same lattice. The perfect cell's atoms moved by up to 0.03 Å, which gained 0.16 eV, and the defect's structures were given the same moves beforehand. The valence-band top and the gap of 3.35 eV are HSE06's by our DFT code for the crystal's own cell, whose atoms were relaxed likewise, but on a k-mesh and with its symmetry kept. That widened the gap by 0.04 eV.", "At each structure's end our DFT code searched for a lower electronic state, with the net spin free. The atoms were held in that search, so it can miss a state that is lower only once they have moved. For the states that count it found none more than 0.03 eV lower.", "As the Fermi level rises through the gap, the defect's charge goes from +7 to +5, then +3, then −1. (+7/+5) isn't settled: at a charge of +6, its electron might trap itself in so polar a crystal, and no distortion that would trap it was calculated. Whatever that state's energy, the charges +7 and +5 cross 1.88 eV above the valence-band top and 1.47 eV below the conduction-band bottom. The charge of +5 may not be stable at all, since the state at a charge of +6 may lie lower. (+5/+3) lies 2.44 eV above the valence-band top and 0.91 eV below the conduction-band bottom. It takes more than one electron at once (negative U), and there the charge +4 lies 0.86 eV higher. (+3/−1) lies 2.57 eV above the valence-band top and 0.78 eV below the conduction-band bottom. It takes more than one electron at once (negative U), and there the charge +2 lies 0.53 eV higher, +1 lies 0.27 eV higher and 0 lies 0.32 eV higher.", "Counting from the valence-band top, the study from r²SCAN's energies, in HSE06's gap of 3.31 eV on r²SCAN's structure, has (+7/+5) at 1.74 eV; (+5/+3) at 2.31 eV; (+3/−1) at 2.44 eV.", "At a charge of −1, it has 2 Ti at 2.18 to 2.33 Å and 4 Ba at 2.90 to 2.93 Å, where O had 2 Ti at 1.77 to 2.34 Å and 4 Ba at 2.82 Å. At a charge of +3, it has 2 O at 1.63 Å, where O had 1 Ti at 1.77 Å (of which 1 Ti is now 2.17 Å away), and lies 1.2 Å off the site, and one Ti atom has moved 0.9 Å away from the defect's site. At a charge of +5, it has 3 O at 1.55 Å, where O had 1 Ti at 1.77 Å (of which 1 Ti is now 2.21 Å away), and lies 1.5 Å off the site, and one O atom has moved 2.5 Å towards the defect's site. At a charge of +7, it has 4 O at 1.53 to 1.56 Å, where O had 1 Ti at 1.77 Å (of which 1 Ti is now 2.98 Å away), and lies 1.5 Å off the site, and one O atom has moved 2.6 Å towards the defect's site.", "At a charge of +1 it can rearrange, but the best such structure that was found misses being stable by 0.27 eV where it comes nearest: it has 1 O at 1.73 Å, where O had 1 Ti at 1.77 Å (of which 1 Ti is now 2.25 Å away), and one O atom has moved 0.9 Å towards the defect's site.", "The defect's own relaxation in HSE06 gained 0.22 eV at +7, 0.20 eV at +6, 0.16 eV at +5, 0.19 eV at +4, 0.17 eV at +3, 0.13 eV at +2, 0.07 eV at +1, 0.15 eV at 0 and 0.13 eV at −1.", "At a charge of −1 the defect can capture a hole from the valence-band top, which frees 2.25 eV. Its luminescence isn't settled, since its levels aren't, so these numbers are only for information. The atoms then move, by 1.6 amu^½ Å in mass-weighted distance, and give 0.86 eV to phonons, so the emission peaks at 1.39 eV. Of that relaxation, 0.37 eV is the correction for the cell's size, mostly for the ions' polarisation beyond it. The motion and its forces are only those within the cell. By the forces that set off that motion, the phonons' mean energy is 62 meV, and so the Huang–Rhys factor is 14. That makes the band 0.54 eV wide at half its height in the cold, and 0.60 eV at 300 K. The two states' parabolas cross 0.56 eV up, which is the classical barrier to capture without light. Any error in HSE06's gap passes into these energies. This capture is at the level (0/−1), 2.25 eV above the valence-band top and 1.10 eV below the conduction-band bottom. That isn't among the levels above, since the state at a charge of 0 misses being stable by 0.32 eV where it comes nearest. In that state, with one unpaired electron and 57% of the atoms' spin on one P, it has 2 Ti at 2.29 to 2.36 Å and 4 Ba at 2.91 to 2.95 Å, where O had 2 Ti at 1.77 to 2.34 Å and 4 Ba at 2.82 Å.", "At a charge of +7 the correction for the cell's size is 0.5 eV. It takes the charge as a point, and hasn't been tested here at so high a charge, so what rests on that state is less sure than usual.", "The levels on the other site are only for information, and are from r²SCAN's energies, counted from HSE06's valence-band top. On O2 it costs 0.83 eV less in mid-gap, and has (+7/+5) unsettled at 2.06 eV; (+5/+3) at 2.44 eV; (+3/−1) at 2.50 eV. So a lower state on another site may have been missed.", "These further numbers aren't settled. By HSE06's own states, at +7, +6, +5, +4, +3, +2, +1, 0 and −1, (+7/+6) lies 0.20 eV inside the conduction band.", "Only the nearest neighbours are listed, so longer bonds may be left out."], "on DD-RSH-CAM": ["The defect's levels aren't settled, since the perfect crystal itself may gain by the distortion that the defect sets off. What follows is what came out all the same, and none of it is settled.", "Our DFT code then relaxed the perfect cell and nine of the defect's structures in DD-RSH-CAM, on the same lattice. The perfect cell's atoms moved by up to 0.04 Å, which gained 0.24 eV, and the defect's structures were given the same moves beforehand. The valence-band top and the gap of 4.31 eV are DD-RSH-CAM's by our DFT code for the crystal's own cell, whose atoms were relaxed likewise, but on a k-mesh and with its symmetry kept. That widened the gap by 0.05 eV. DD-RSH-CAM's share of exact exchange falls from 100% at short range to 18% at long range, which is the inverse of the crystal's electronic permittivity, and is half way between at 0.3 Å. Where a band edge is made of d levels whose shell isn't full, DD-RSH-CAM's gap can be far too wide: by 1 to 3 eV in the monoxides from MnO to NiO (Liu et al., 2020, J. Phys.: Condens. Matter 32, 015502). In our tests it is 0.7 eV too wide in TiO₂, whose shell is empty, and in LiCoO₂, whose cobalt has no moment, it is 6.5 eV where HSE06 gives 4.2.", "At each structure's end our DFT code searched for a lower electronic state, with the net spin free. The atoms were held in that search, so it can miss a state that is lower only once they have moved. For the states that count it found none more than 0.03 eV lower.", "Its levels in DD-RSH-CAM aren't settled, since not every run finished soundly.", "Counting from the valence-band top, the study from r²SCAN's energies, in HSE06's gap of 3.3 eV, has (+7/+5) at 1.74 eV; (+5/+3) at 2.31 eV; (+3/−1) at 2.44 eV. That puts (+7/+5) 1.56 eV, (+5/+3) 1.00 eV and (+3/−1) 0.87 eV below HSE06's conduction-band bottom.", "These further numbers aren't settled. A state at a charge of +7 isn't counted, since in the hybrid even the atoms far from the defect moved a long way. If it is counted, then by DD-RSH-CAM's own states, at +7, +6, +5, +4, +3, +2, +1, 0 and −1, (+7/+5) lies 1.89 eV below the conduction-band bottom, (+5/+3) lies 1.21 eV below the conduction-band bottom and (+3/−1) lies 1.17 eV below the conduction-band bottom."]}, "run_times": ["HSE06 single point, with a search for lower states, in our DFT code, 2 runs (60 atoms): 219 to 1,771 s each on 8 vCPUs (AMD EPYC, Intel Xeon).", "HSE06 relaxation, with a search for lower states, in our DFT code, 10 runs (60 atoms): 163 to 5,072 s each on 8 vCPUs (AMD EPYC, Intel Xeon).", "HSE06 band edges of the host in our DFT code (5 atoms): 8 s on 16 vCPUs (AMD EPYC).", "HSE06 relaxation of the host's own cell in our DFT code (5 atoms): 14 s on 8 vCPUs (AMD EPYC).", "HSE06 band edges of the host in our DFT code (5 atoms): 40 s on 8 vCPUs (Intel Xeon).", "DD-RSH-CAM single point, with a search for lower states, in our DFT code (60 atoms): 339 s on 8 vCPUs (AMD EPYC).", "DD-RSH-CAM relaxation, with a search for lower states, in our DFT code, 10 runs (60 atoms): 299 to 5,092 s each on 8 vCPUs (AMD EPYC, Intel Xeon).", "DD-RSH-CAM band edges of the host in our DFT code (5 atoms): 9 s on 16 vCPUs (AMD EPYC).", "DD-RSH-CAM relaxation of the host's own cell in our DFT code (5 atoms): 21 s on 8 vCPUs (AMD EPYC).", "DD-RSH-CAM band edges of the host in our DFT code (5 atoms): 21 s on 8 vCPUs (AMD EPYC)."]}